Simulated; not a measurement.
{"formula": "Al2Se3", "space_group": "Cc", "property": "surface energy and band edges", "of": {"face": "(0 1 0)", "termination": "Al, with AlSe3 at 0.16 Å beneath it as cut"}, "method": {"name": "r²SCAN on a slab, with HSE06 for the band edges that are marked so", "program": "dft", "known_error": "In our tests on ten faces, ionisation energies were on average 0.4 eV off in HSE06 and 0.8 in r²SCAN, and up to 1.1 and 1.7 too low (MgO), and seven faces' affinities 0.3 and 0.4 eV off on average, and up to 0.9 and 1.2; the surface energy is untested."}, "notes": ["The cut breaks 10.7 Al–Se (2.32 to 2.44 Å) bonds per nm², for the two new faces together.", "The slab is bare and stoichiometric. A learned potential (PET-OMat) chose its cut and starting positions, from which r²SCAN relaxed it, with its middle held. A reconstruction may have been missed.", "The remaining notes are on the crystal's structure and ground state.", "The gap in r²SCAN is typically 20 to 30% too narrow, by our tests."], "caution": "Some of these results are doubtful; see the notes after them.", "values": {"surface_energy_J_per_m2": 0.42, "ionisation_energy_eV": 5.92, "electron_affinity_eV": 3.41, "ionisation_energy_hse06_eV": 6.26, "electron_affinity_hse06_eV": 3.36, "gap_at_face_eV": 2.52, "tensile_surface_stress_averaged_over_directions_N_per_m": -0.1, "outer_atoms_move_out_from_slab_middle_A": {"Al": -0.38}}, "structure": {"cell": {"a": 11.824, "b": 6.78, "c": 7.392, "beta": 121.09}, "sites": [["Al", "4a", 0, 0.0657, 0], ["Al", "4a", 0.1589, 0.4035, 0.4879], ["Se", "4a", 0.0292, 0.4139, 0.1035], ["Se", "4a", 0.2021, 0.0889, 0.6288], ["Se", "4a", 0.3628, 0.4112, 0.1152]], "relaxed_in": "r²SCAN", "starting_structure": "a measured one from the Crystallography Open Database", "slab": {"atoms": 60, "thickness_A": 20.3, "surface_cell": {"a": 7.39, "b": 10.21, "gamma": 97.2}}}, "ground_state": {"method": "r²SCAN", "program": "dft", "energy_above_hull_meV_per_atom": 0, "magnetic_order": "none"}, "notes_on_the_results": {"notes": ["Relaxing forms new Al–Se bonds of 2.28 Å in place of severed ones.", "It moves Se atoms by up to 2.9 Å, so the values are of a face that has rearranged, and may no longer end as it was cut.", "Another cut of this face gives 0.43 J/m²."]}, "run_times": {"this_property": ["The learned potential PET-OMat, first guess at the structure, which DFT may not use (10 atoms): 10 s on 4 vCPUs (AMD EPYC).", "The learned potential PET-OMat, screening and relaxations of candidate slabs, 4 runs (at most 128 atoms): from 67 s (1 face) to 6.0 min (14 faces) on 16 vCPUs, summing to 11 min.", "r²SCAN single point, 19 runs: from 10 s (20 atoms, 32 k-points) to 3.2 min (80 atoms, 32 k-points, cell with vacuum) on 16 vCPUs (AMD EPYC), summing to 21 min.", "r²SCAN single point, 5 runs: from 12 s (10 atoms, 45 k-points) to 53 s (40 atoms, 4 k-points, cell with vacuum) on 4 vCPUs (AMD EPYC), summing to 2.6 min.", "r²SCAN relaxation in a fixed cell, 7 runs (cell with vacuum): from 37 s (40 atoms, 6 k-points, 5 steps) to 2.5 min (120 atoms, 4 k-points, 7 steps) on 16 vCPUs (AMD EPYC), summing to 10 min.", "r²SCAN single point with band energies, 3 runs (cell with vacuum): from 1.9 min (60 atoms, 6 k-points, bands at 17 k-points) to 5.3 min (120 atoms, 4 k-points, bands at 14 k-points) on 16 vCPUs (AMD EPYC), summing to 9.6 min.", "r²SCAN single point with band energies, 2 runs (10 atoms, bands at 1 k-point): 9 s (36 k-points) and 9 s (3×3×3 k-mesh) on 4 vCPUs (AMD EPYC).", "HSE06 single point with band energies (10 atoms, 36 k-points, bands at 5 k-points): 34 s on 16 vCPUs (AMD EPYC).", "HSE06 single point, 2 runs (cell with vacuum): 6.2 min (40 atoms, 4 k-points) and 8.4 min (30 atoms, 9 k-points) on 16 vCPUs (AMD EPYC).", "HSE06 single point (80 atoms, 2 k-points, cell with vacuum): 37 min on 32 vCPUs (Intel Xeon).", "Together these used 38 vCPU-hours.", "These runs were for 5 cuts of its faces together."]}}